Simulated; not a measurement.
{"formula": "MnPdO6", "space_group": "P1", "property": "band gap", "method": {"name": "HSE06, without phonons or spin–orbit coupling", "program": "dft", "known_error": "In our tests on 44 magnetic insulators of 3d metals, HSE06 missed the measured gap, mostly an edge of absorption, by 0.7 eV on average, and was usually too wide."}, "notes": ["Whether the gap is direct is judged in the zone of the magnetic cell, which is twice as large as the crystal's primitive cell and folds its bands.", "The remaining notes are on the crystal's structure and ground state.", "r²SCAN+rVV10 can choose the wrong magnetic order, or give one to a crystal that really has none."], "caution": "The crystal's structure or ground state is in some doubt; see the notes after the results.", "structure": {"cell": {"a": 4.582, "b": 4.901, "c": 4.92, "alpha": 117.4, "beta": 100.11, "gamma": 100.8}, "sites": [["Mn", "1a", 0, 0, 0], ["Pd", "1a", 0.9627, 0.6265, 0.3496], ["O", "1a", 0.1766, 0.0289, 0.3879], ["O", "1a", 0.1936, 0.7324, 0.7819], ["O", "1a", 0.2181, 0.3666, 0.1082], ["O", "1a", 0.7295, 0.857, 0.6307], ["O", "1a", 0.7339, 0.5715, 0.9537], ["O", "1a", 0.7526, 0.1779, 0.2463]], "relaxed_in": "r²SCAN+rVV10", "starting_structure": "a calculated one from the Open Quantum Materials Database"}, "values": {"band_gap_eV": 1.95, "gap_type": "indirect", "least_direct_gap_eV": 1.98}, "ground_state": {"method": "r²SCAN+rVV10", "program": "dft", "energy_above_hull_meV_per_atom": 578, "band_gap_eV": 0.79, "magnetic_order": "antiferromagnetic"}, "notes_on_the_results": {"notes": ["The remaining notes are on the crystal's structure and ground state.", "The crystal's relaxation began in space group C2 with 8 atoms in the primitive cell, and didn't keep that symmetry.", "Started from a learned potential's guess instead, DFT relaxes the crystal into another form, with space group P1 and 11.27 Å³ per atom, which is 10 meV per atom lower, and which the energy above the hull doesn't count."]}, "run_times": {"this_property": ["HSE06 single point with band energies (16 atoms, 50 k-points, bands at 9 k-points, spin-polarised): 2.1 min on 16 vCPUs (AMD EPYC)."]}}